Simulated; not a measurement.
{"film": "amorphous In–Ga–Zn oxide (In:Ga:Zn = 1:1:2)", "defect": "one H in an oxygen vacancy", "series": "Single H atoms in oxygen vacancies in amorphous In–Ga–Zn oxide (In:Ga:Zn = 1:1:2), from site to site", "method": "Plane-wave PAW DFT in our DFT code, at the one k-point (¼, ¼, ¼) and at the film's own fixed lattice. r²SCAN found the structures, with the middle of a smooth cutoff at 330 eV in the searches and then at 540 eV. HSE06, DD-PBE0 and HISS are single points at those structures, at 510 eV. DD-PBE0 has 1/ε∞ = 0.28 of exact exchange, by the film's calculated ε∞, and HISS is a double range-separated hybrid. An even number of electrons was relaxed without spin, and then tested for a lower magnetic state in r²SCAN, but in the hybrids only at saddles with a narrow gap. \"HSE06, relaxed\" is no single point, but has each structure converged again in HSE06. At each charge DFT relaxed starting structures about the site, and for a full shell that stayed there a learned potential proposed more. The lowest form at the site was taken, which needn't be the lowest in the cell. Where hops were searched, it then settled, step by step, into any lower minimum that it reaches with its electrons kept, either over less than 0.2 eV or, if that minimum is no hop away, by a way no higher than its lowest hop. Values are for the settled form unless they say otherwise. Only forms with the H on metal were searched, and a hydroxyl beside trapped electrons may lie lower. Further electrons count as the defect's if a metal within 4.2 Å of the H has a good share of them, so their trap may be a new bond beside it. Some starts at −1 moved metals or an O by 1 to 3 Å to make room for one, and how fast such a form arises is unknown. The learned potential followed up only the first round of those starts, and only where that gave a new or lower form. A formation energy has the Fermi level at the conduction edge, counts O from ½O₂ and H from ½H₂ at rest, and has Kumagai and Oba's correction for a charge's images. A level (q/q′) is the Fermi level at which those charges tie. Levels are counted from the same method's conduction edge in the perfect cell, with its atoms at rest, so a negative one is in the gap and a positive one in the band. That edge is at Γ, from a 2×2×2 mesh. Electrons that spread over more than a quarter of the atoms are the band's, and give no value. Atoms' shares and charges, lengths and harmonic wavenumbers are r²SCAN's. A free energy adds the ideal gas and three modes for each atom that comes or goes, and no other change in the film's vibrations or edges. To see whether the glass itself had relaxed, each full shell's form was undone, with any missing O put back in the best of up to 25 holes. A form one hop away wasn't, and may include such a gain. It's the end of one of the lowest few hops, and others may end lower. In, Ga and Zn count as bonded to O within 2.65, 2.35 and 2.5 Å, and to H within 2.45, 2.2 and 2.25. A bond to O is broken or made if it passes that by 0.15 Å on both sides. Coordinates are in Å from the O, the vacant site, the H or the middle of two H.", "film's_making": "The film is modelled by 8 cubic, periodic and stoichiometric cells of 162 atoms, with no surface and no hydrogen of their own. A learned potential cooled each from a melt, at 30 K/ps from 1,900 to 700 K, at no pressure. Most compositions were cooled more slowly, but those like this one then tend to crystallise. r²SCAN relaxed the cells to zero pressure, though a cube keeps a shear stress of about 1 GPa, and aged them: it put a vacancy (neutral, and +2) or a proton at each O, or a hydride beside each metal atom, relaxed, undid that and relaxed again, and kept any form that was over 0.04 eV lower with no O–O or metal–metal bond. A wider search can still find lower ones. A sputtered or ALD film isn't made so, and its structure may differ.", "known_errors": "At 34 sites r²SCAN's search was repeated with twice the effort and another seed. Of their 60 forms, 49 kept their energy within 0.05 eV. Seven came out lower, by up to 0.4 eV (about 30% of r²SCAN's gap), and four higher, by up to 0.75. Forms in five compositions were relaxed again in cells eight times as large, in r²SCAN at the lower cutoff and with no new search. Some bare vacancies then gave their electrons to the band, and fell by 0.4 to 1.5 eV (30% of r²SCAN's gap or more), so the small cell can hold forms that a film wouldn't. They were all three neutral ones whose filled level lay within 0.3 eV of the conduction edge, three of 13 from there to 0.7, and seven of nine at +1 within 0.6, but none of 13 deeper forms. With electrons kept at the defect, 39 levels moved by 0.05 eV (root mean square; 4% of that gap), and 81 formation energies by 0.06, but 20 others, in which more than five atoms move over 0.5 Å, by 0.18 (15%). At the same structures, 16 r²SCAN levels differed in VASP by 0.04 eV, and 40 formation energies by 0.07 (root mean squares; 3 and 5% of the gap). From each method's conduction edge, 29 levels lay on average 0.57 eV higher in r²SCAN than in the RPA with G₀W₀'s edge, and 0.40 higher in HSE06 (19 and 14% of G₀W₀'s gap). DD-PBE0's and HISS's differed from the RPA's by 2 and 5% of it (root mean squares), though their gaps are 17% wider. Those tests were made before starts that rearrange the film were added at −1. With about twice the starts, that form's energy then stayed within 0.05 eV at 11 of 16 sites, fell at two, by up to 0.7 eV (about half of r²SCAN's gap), and rose at three, by up to 0.5. In cells eight times as large, 20 forms with two electrons trapped beside one H were relaxed again too. Five of the nine whose filled level lay over r²SCAN's conduction edge or within 0.3 eV of it gave them to the band, but none of 11 deeper ones. With their electrons kept, their levels moved by 0.05 eV (root mean square; 3% of r²SCAN's gap). ", "lab_check": "We found no measured thermodynamic level or formation energy of this defect in an amorphous film, so those and their trends with composition are unchecked. In crystalline ZnO, r²SCAN makes H on an O site a shallow donor, as is observed. Five of hydrogen's harmonic wavenumbers in crystalline ZnO and In₂O₃ were 5.3% from measured ones in r²SCAN (root mean square, with the stretches' anharmonicity taken out), which just misses our bar of 5%. This defect's two were 8% low and 5% high. HSE06's gap of amorphous InGaZnO₄ is 21% under measured ones, and DD-PBE0's and HISS's are 8 to 9% over.", "cell": {"atoms": "In18 Ga18 Zn36 O90", "side_Å": 12.8, "film's_density_g/cm³": 5.67}, "site": "cell 6, site 122 (In2Zn2), an O that was chosen at random, apart from its cell's others", "that_O_in_the_perfect_film": {"its_metals_(and_how_many_O_each_has)": "Zn at 1.96 Å (4 O), Zn at 2.04 Å (4 O), In at 2.15 Å (6 O), In at 2.15 Å (5 O)", "Bader_charge_e": -1.28, "electron's_potential_energy_over_the_mean_at_O_eV": -0.13, "atoms_within_3.5_Å_xyz": "O 0.00 0.00 0.00; Zn -1.58 0.93 -0.69; Zn 1.28 -1.57 -0.19; In 1.32 1.37 0.99; In -0.79 -0.89 1.80; O 2.67 -0.12 0.05; O -2.59 0.09 0.87; O 1.23 -0.38 2.54; O 0.06 -2.68 1.19; O -2.29 -0.22 -2.05; O -0.49 1.96 2.36; In -0.93 -1.71 -2.46; O 0.64 -2.78 -1.54; O -1.44 2.81 -0.85"}, "cell's_gap_eV": {"r²SCAN": 1.37, "HSE06": 2.51, "DD-PBE0": 3.5, "HISS": 3.43, "HSE06, relaxed": 2.55}, "calculated_static_permittivity_in_the_correction": 11.5, "charges": [{"charge": "+1", "starting_structures": "28", "hydrogen_is": "H on metal", "hydrogen": [{"nearest_O_Å": 2.547, "its_metals": "Zn at 1.68 Å (3 O), In at 1.91 Å (5 O)", "Bader_charge_e": -0.45}], "from_the_chosen_site_Å": 0.49, "film's_change": {"furthest_move": "O by 0.85 Å", "move_over_0.5_Å": "2 O, 1 Zn and 1 In", "bonds_broken": "3 In–O and 2 Zn–O", "bonds_made": "2 In–O and 1 Zn–O"}, "atoms_within_3.5_Å_xyz": "H 0.00 0.00 0.00; Zn -1.49 0.49 -0.59; In 1.07 0.94 1.28; O 2.45 -0.68 0.10; O -2.52 -0.44 0.93; Zn 1.52 -2.42 0.02; In -1.14 -1.71 1.99; O 0.41 -0.57 2.82; O -1.55 2.38 -0.78; O -2.23 -0.65 -1.94; O -0.51 1.89 2.47; O 0.01 -3.14 1.19; O 1.81 2.81 0.47; In -0.92 -2.20 -2.40", "H's_wavenumbers_cm⁻¹": [1531, 885, 556], "formation_energy_eV": {"r²SCAN": 3.1, "HSE06": 3.1, "DD-PBE0": 3.54, "HISS": 3.67, "HSE06, relaxed": 3.13}, "of_which_the_images'_correction_in_r²SCAN_eV": 0.1, "a_lower_form_one_hop_away": {"hop": "from H on metal to a hydroxyl", "barrier_in_r²SCAN_eV": 1.35, "formation_energy_eV": {"r²SCAN": 2.38, "HSE06": 2.33, "DD-PBE0": 2.79, "HISS": 3.04, "HSE06, relaxed": 2.36}}, "to_add_for_a_free_energy_eV": {"note": "Those two gases can't be in equilibrium together. In H₂, water sets a far lower potential for O, which wasn't calculated."}}, {"charge": "0", "starting_structures": "10, of which 8 gave electrons to the conduction band", "hydrogen_is": "H on metal", "hydrogen": [{"nearest_O_Å": 2.606, "its_metals": "Zn at 1.79 Å (3 O), Zn at 1.81 Å (3 O), In at 2.27 Å (5 O)", "Bader_charge_e": -0.48}], "trapped_electrons": {"of_the_highest_filled_level": "In with 5 O has 19% (and gains 0.39 e), In with 4 O has 5% (and gains 0.11 e)", "closest_of_those_metals": "In–In at 3.30 Å, against 3.19 in the perfect film"}, "from_the_chosen_site_Å": 1.09, "film's_change": {"furthest_move": "O by 1.20 Å", "move_over_0.5_Å": "3 O and 2 Zn", "bonds_broken": "1 In–O and 2 Zn–O", "bonds_made": "1 In–O and 1 Zn–O"}, "trapped_electrons'_Kohn–Sham_level_eV": {"r²SCAN": -0.07, "HSE06": -0.57, "DD-PBE0": -1.41, "HISS": -1.0, "HSE06, relaxed": -0.78}, "formation_energy_eV": {"r²SCAN": 4.47, "HSE06": 4.36, "DD-PBE0": 4.44, "HISS": 4.82, "HSE06, relaxed": 4.35}}, {"charge": "−1", "starting_structures": "125, of which 64 gave electrons to the conduction band, 5 trapped their charge elsewhere in the film and 4 went to another place or bonding", "hydrogen_is": "H on metal", "hydrogen": [{"nearest_O_Å": 2.599, "its_metals": "Zn at 1.66 Å (3 O), In at 1.99 Å (5 O)", "Bader_charge_e": -0.47}], "trapped_electrons": {"of_the_highest_filled_level": "In with 3 O has 19% (and gains 0.72 e), Zn with 3 O has 10% (and gains 0.26 e)", "closest_of_those_metals": "In–Zn at 2.77 Å, against 3.38 in the perfect film"}, "from_the_chosen_site_Å": 1.72, "film's_change": {"furthest_move": "Zn by 1.17 Å", "move_over_0.5_Å": "3 Zn and 3 O", "bonds_broken": "1 In–O and 3 Zn–O", "bonds_made": "3 Zn–O"}, "atoms_within_3.5_Å_xyz": "H 0.00 0.00 0.00; Zn 1.33 -0.92 0.38; In -1.20 -1.41 -0.73; Zn -1.54 1.25 1.10; O -2.59 0.07 -0.15; O -0.28 -0.53 -2.57; O 0.30 -2.65 0.32; O 2.33 0.26 1.56; O 2.16 -1.67 -1.33; In 0.84 1.79 2.42; Ga 1.52 -0.70 -2.76", "H's_wavenumbers_cm⁻¹": [1442, 1038, 563], "trapped_electrons'_Kohn–Sham_level_eV": {"r²SCAN": -0.29, "HSE06": -0.93, "DD-PBE0": -1.8, "HISS": -1.43}, "formation_energy_eV": {"r²SCAN": 4.5, "HSE06": 4.05, "DD-PBE0": 3.7, "HISS": 4.07}, "of_which_the_images'_correction_in_r²SCAN_eV": 0.14, "to_add_for_a_free_energy_eV": {"note": "Those two gases can't be in equilibrium together. In H₂, water sets a far lower potential for O, which wasn't calculated."}}], "level_(+1/−1)_from_the_conduction_edge_eV": {"r²SCAN": 0.7, "HSE06": 0.48, "DD-PBE0": 0.08, "HISS": 0.2}, "that_level_with_the_lower_forms_one_hop_away_eV": {"r²SCAN": 1.06, "HSE06": 0.86, "DD-PBE0": 0.45, "HISS": 0.51}, "stable_charge_at_the_conduction_edge,_before_any_hop": {"r²SCAN": "+1", "HSE06": "+1", "DD-PBE0": "+1", "HISS": "+1"}, "those_methods_agree_on_it": true, "formation_energy_of_this_site's_vacancy_with_no_H,_before_any_settling_elsewhere,_by_charge_eV": {"+2": {"r²SCAN": 3.29, "HSE06": 3.55, "DD-PBE0": 4.42, "HISS": 4.47}, "0": {"r²SCAN": 3.59, "HSE06": 3.38, "DD-PBE0": 3.46, "HISS": 3.85, "HSE06, relaxed": 3.37}}, "energy_of_filling_it_from_H₂,_for_each_H,_with_electrons_at_the_conduction_edge_eV": {"from charge 0 to +1": {"r²SCAN": -0.48, "HSE06": -0.28, "DD-PBE0": 0.09, "HISS": -0.18, "HSE06, relaxed": -0.24}, "from charge +2 to +1": {"r²SCAN": -0.19, "HSE06": -0.46, "DD-PBE0": -0.87, "HISS": -0.8}}, "notes": ["At charge 0, in r²SCAN and HSE06, the highest filled level lies over the conduction edge or within 0.6 eV of it, so in a larger cell the band may take its electrons.", "At charge −1, in r²SCAN, the highest filled level lies over the conduction edge or within 0.3 eV of it, so in a larger cell the band may take its electrons.", "At charge −1, relaxing in HSE06 led to another structure, with a move of 0.6 Å, so that has no value."], "note_on_the_runs": "A run of rough relaxations has up to four, with the time of all and the steps of the longest.", "run_times": ["rough r²SCAN relaxations of a search, in our DFT code, 14 runs (162 atoms): 44 to 361 s each on 8 vCPUs (AMD EPYC, Intel Xeon).", "relaxations with a learned potential, and not DFT, 2 runs (162 atoms): 3 to 10 s each on one shared H100.", "rough r²SCAN relaxations of a search, in our DFT code, 66 runs (162 atoms): 82 to 1,571 s each on 4 vCPUs (AMD EPYC, AMD EPYC 9755, Intel Xeon).", "r²SCAN relaxation and single point, in our DFT code, 6 runs (162 atoms): 216 to 498 s each on 8 vCPUs (AMD EPYC, AMD EPYC 9755).", "single points in HSE06, DD-PBE0, HISS, with the search for lower states, in our DFT code, 4 runs (162 atoms): 38 to 129 s each on one H100.", "HSE06 relaxation and single point, in our DFT code, 4 runs (162 atoms): 22 to 70 s each on one H100.", "r²SCAN force constants by finite differences, in our DFT code, 3 runs (162 atoms): 236 to 390 s each on 8 vCPUs (AMD EPYC, AMD EPYC 9755).", "the molecule O₂ in each method, in our DFT code (2 atoms): 54 s on one H200.", "the molecule H₂ in each method, in our DFT code (2 atoms): 43 s on one H200.", "r²SCAN relaxation and single point, in our DFT code (162 atoms): 12 s on one H200.", "single points in HSE06, DD-PBE0, HISS, with the search for lower states, in our DFT code (162 atoms): 47 s on one H200.", "HSE06 relaxation and single point, in our DFT code (162 atoms): 20 s on one H200.", "single points in r²SCAN, HSE06, DD-PBE0, HISS, with the search for lower states, in our DFT code (162 atoms): 113 s on one H200.", "single points in HSE06, with the search for lower states, in our DFT code (162 atoms): 34 s on one H200."]}